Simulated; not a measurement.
{"formula": "Sr3Ir", "space_group": "Cmcm", "property": "orbital make-up of the electronic states", "method": {"name": "r²SCAN+rVV10, with Löwdin's projections of the states", "program": "our DFT code", "known_error": "In our tests on 61 crystals, our DFT code and VASP agreed within 0.05 eV on a centre and 1 point on a share nine times in ten, but another choice of orbitals often changes a share by 10 to 60% of itself, and typically moves a centre by 0.1 eV, or by 0.3 for an early metal's d and 0.7 for a metal's p."}, "notes": ["Our DFT code projects the states on free atoms' orbitals, made orthogonal by Löwdin's method, and our own script averages over energy, so counts and shares are approximate.", "A shell's centre is the mean energy of the middle 80% of its filled states, over all its element's atoms, and its marks are the means around their 10% and 90% points. Its count includes its share of the bonds, so a formally empty shell has one too.", "Energies are from the Fermi level, and states are counted down to −12 eV. A shell may have gaps between its marks, so its centre is a mean and needn't be a level. Weight in a distant band can pull a mark far out, and the centre too.", "Densities of states are of both spins, and are converged to about 5%, except beside narrow peaks and in dips. Those at the Fermi level are averaged over about 0.1 eV, so beside a steep edge they take in its tail.", "The rest of the states lies in shells that aren't named, such as most elements' outer s, or in no orbital, as between the atoms. Most metals' empty p shells aren't projected on, so their neighbours' counts and shares take in part of that weight.", "The empty d shell of Sr is projected on for the shares, and not for the counts.", "The d shell of Sr is wide enough to take in part of the neighbours' states, so its weight at the Fermi level can be too high.", "These states are calculated without spin–orbit coupling, which would split Ir 5d."], "structure": {"cell": {"a": 4.272, "b": 13.705, "c": 9.775}, "sites": [["Sr", "4c", 0, 0.0877, 0.25], ["Sr", "8f", 0, 0.3456, 0.071], ["Ir", "4c", 0, 0.7409, 0.25]], "relaxed_in": "r²SCAN+rVV10", "starting_structure": "a calculated one from the Open Quantum Materials Database"}, "values": {"filled_shells": {"Ir 5d": {"electrons_per_atom": 8.9, "centre_eV": -1.69, "lower_mark_eV": -2.1, "upper_mark_eV": -1.3}}, "states_at_the_fermi_level_per_eV_per_atom": 0.58, "mean_states_per_eV_per_atom_in_ranges_from_the_fermi_level": {"−1.5 to 0 eV": 0.65, "−0.3 to 0 eV": 0.48, "0 to 0.3 eV": 0.63, "0 to 1.5 eV": 0.91}, "shares_at_the_fermi_level_percent": {"Sr 4d": 62, "Ir 5d": 12, "the rest": 26}, "states_at_the_fermi_level_per_eV_per_atom_of_its_element": {"Sr 4d": 0.48, "Ir 5d": 0.28}}, "ground_state": {"method": "r²SCAN+rVV10", "program": "our DFT code", "energy_above_hull_meV_per_atom": 39, "magnetic_order": "none"}, "notes_on_the_results": {"notes": ["Within 1.5 eV of the Fermi level the density of states, per eV and atom and averaged over about 0.1 eV, is highest (3.18) at the lower end of that range. Within 1.5 eV of the Fermi level it is lowest (0.42) at −0.55 eV."]}, "run_times": {"this_property": ["Our DFT code, r²SCAN+rVV10 single point with density of states, 2 runs (8 atoms, 324 k-points, 1,792-point k-mesh for the density of states): 35 to 40 s each on 16 vCPUs (AMD EPYC).", "Of these, the runs added for the analysis of the shells (methods run: r²SCAN+rVV10) used 11 vCPU-minutes.", "Of these, the runs added for the analysis of the Fermi level (methods run: r²SCAN+rVV10) used 9.3 vCPU-minutes.", "A calculation may also rest on runs that weren't added for it."]}}